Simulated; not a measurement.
{"formula": "LiCaGe2", "space_group": "Pnma", "property": "Bader charges", "method": {"name": "r²SCAN, with Bader's analysis of the density", "program": "our DFT code", "known_error": "In our tests on over 100 crystals, our DFT code's and VASP's mean charges of an element differed by 0.01 e in the median, and by about 0.3 e at most, in perchlorates, where our DFT code's match a calculation with all the electrons."}, "notes": ["Sites are numbered by element in the order of the structure's list, and are given only where an element's atoms differ by 0.05 e or more.", "A Bader charge is not an oxidation state: in a salt it's usually smaller, and in an alloy it also counts how the atoms share the space.", "Our own script averages the atoms' charges, and gives any maximum of the density on a bond between two like atoms of a non-metal or metalloid to those atoms.", "Electrons between the atoms, as in an electride, count as an atom's unless the density has a maximum there."], "structure": {"cell": {"a": 8.03, "b": 3.907, "c": 10.704}, "sites": [["Li", "4c", 0.0065, 0.25, 0.1112], ["Ca", "4c", 0.3681, 0.25, 0.8642], ["Ge", "4c", 0.2721, 0.25, 0.5637], ["Ge", "4c", 0.3383, 0.25, 0.1783]], "relaxed_in": "r²SCAN", "starting_structure": "a measured one from the Crystallography Open Database"}, "values": {"mean_charges_e": {"Li": 0.85, "Ca": 1.39, "Ge": -1.12}, "charges_of_unlike_sites_e": {"Ge1": -1.17, "Ge2": -1.08}, "mean_basin_volumes_Å3": {"Li": 3.8, "Ca": 14.9, "Ge": 32.6}}, "ground_state": {"method": "r²SCAN", "program": "our DFT code", "energy_above_hull_meV_per_atom": 0, "magnetic_order": "none"}, "run_times": {"this_property": ["Our DFT code, r²SCAN single point with Bader charges (16 atoms, 264 k-points): 12 s on 16 vCPUs (AMD EPYC)."]}}